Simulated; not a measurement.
{"formula": "GdVO4", "space_group": "I4_1/amd", "property": "barrier to an ion's migration", "of": {"ion": "Gd", "charge": 3, "mechanism": "vacancy", "path": "the easiest"}, "method": {"name": "r²SCAN in a supercell, on paths from nudged elastic bands in the learned potential PET-OMat", "program": "The DFT code, with UPET 0.3.1 and ASE 3.30 for the paths"}, "notes": ["The barrier is the least energy, above the lowest form of one isolated vacancy, at which the hops that were found join into an endless path. The energy to make the vacancy, its binding to other defects, and zero-point motion are left out.", "The potential's own values come from structures that the learned potential PET-OMat relaxed and DFT didn't. The potential was trained on PBE, and has no notion of charge.", "Within one search, any second potential only recalculates the energies, with no atom moved, and its figures aren't given here.", "The search follows a limited number of forms and hops, and can miss a lower path.", "Fixed settings of the search for hops, unless a run says otherwise: BFGS relaxes the defect's forms to 0.015 eV/Å or for 150 steps, whichever comes first. A band starts with 5 to 9 images between its ends, and has springs of 1 eV/Å² and the improved tangent. FIRE moves it to 0.3 eV/Å or for 25 steps, and then, with its top image climbing and looser limits for the others, to 0.04 eV/Å or for 80 steps. A band that passes a resting place is split there. A top image that hasn't settled is then moved on its own, by BFGS. A hop is given up if its ends relax to other places, if over 0.12 eV/Å is left on its top image, or if an atom jumps over 2.2 Å between images. In a larger cell BFGS relaxes each form and saddle to 0.01 eV/Å or for 110 steps, with a saddle kept from moving along its band. Any band still running 120 minutes into the search is stopped, and so is any relaxation at 180 minutes.", "Fixed settings of DFT's correction of a hop: it takes up to 10 quasi-Newton steps, which start from the potential's force constants and move no atom over 0.2 Å. They end once the next is predicted to change the energy by under 0.02 eV, or 0.06 after the last that is allowed, and that change is added. A saddle whose first forces reach 0.15 eV/Å (rms) is also tested by a step off it, if any step is left.", "The remaining notes are on the crystal's structure and ground state.", "In a wide-gap oxide of Ti, V, Nb, Ta, Mo or W, the gap in r²SCAN is typically 0 to 15% below the measured edge of absorption, by our tests.", "r²SCAN can choose the wrong magnetic order, or give one to a crystal that really has none."], "caution": "Some of these results are doubtful; see the notes after them.", "values": {"barrier_eV": 2.45, "path_crosses_the_crystal": "in all three directions", "hops_calculated_in_DFT": [{"between": "two Gd sites", "length_Å": 3.94, "direction": "along ⟨201⟩", "saddle_above_the_lowest_form_eV": 2.45}], "neighbours_of_the_moving_ion": {"at_the_limiting_saddle": "4 O at 2.10 to 2.25 Å", "nearest_other_atom_there": "O at 3.02 Å", "nearest_O_there_had_they_not_moved": "1.70 to 2.31 Å", "nearest_O_when_it_is_on_its_lattice_site": "8 at 2.34 to 2.46 Å"}, "by_the_learned_potential_alone": {"barrier_without_size_correction_eV": null, "energies_along_the_limiting_hop_without_size_correction_eV": [0.0, 0.46, 1.25, 1.64, 1.78, 1.61, 1.21, 0.42, 0.0], "limiting_hop_bows_by_Å": 0.7}}, "structure": {"origin_choice": 2, "cell": {"a": 7.214, "c": 6.34}, "sites": [["Gd", "4a", 0, 0.75, 0.125], ["V", "4b", 0, 0.25, 0.375], ["O", "16h", 0, 0.0676, 0.2032]], "relaxed_in": "r²SCAN", "starting_structure": "a measured one from the Crystallography Open Database"}, "ground_state": {"method": "r²SCAN", "program": "dft", "energy_above_hull_meV_per_atom": 0, "magnetic_order": "antiferromagnetic"}, "notes_on_the_results": {"notes": ["The supercell has 48 atoms and repeats every 9.6 Å, with the crystal's lattice held. The vacancy is made by removing Gd³⁺, against a uniform background charge, so no polaron goes with it. A real vacancy may take a lower charge than that.", "The barrier isn't corrected for the strain between the defect and its periodic copies, which is often worth 0.1 eV. The potential's correction, from a cell of 288 atoms (16.3 Å), wasn't applied, since its energies, on structures that it relaxed and DFT didn't, shift there against each other by up to 0.38 eV, which is more than strain would explain, so the cell's size may matter more than usual. By a sum over point charges, the charge's interaction with its copies makes the barrier too high by about 2.5 eV divided by the static permittivity, which wasn't calculated.", "The supercell's net moment is 7.0 μB with the vacancy at rest, and 7.0 at the saddle, where the moving Gd has 6.8. Each was started from one pattern of spins, and other states of the spins or orbitals, which weren't searched, could shift the barrier. Hops that differ only in the spins of their two sites count as one, so another of them may be lower.", "On the potential's vacancy and saddle, r²SCAN found forces of 1.06 eV/Å (rms). Relaxing them in r²SCAN moved atoms by up to 0.43 Å. That took 5 steps for the vacancy and 10 steps for the saddle.", "The potential's own barrier has no value, since the top of a hop that may decide the barrier changes from 1.78 to 2.17 eV between supercells of 48 and 288 atoms. Taken as they stand, its energies give 1.78 eV in this supercell. PET-OMat learned the oxides and fluorides of V with a Hubbard U. PET-OMat takes no spins as input, and learned mostly from parallel ones."]}, "run_times": {"this_property": ["The learned potential PET-OMat, relaxations and nudged elastic bands for a vacancy's hops (47 atoms, at least 1 path, minima and saddles relaxed again with 287 atoms): 92 s on 16 vCPUs (AMD EPYC).", "The learned potential PET-OMat, finite-difference Hessian to precondition DFT's steps, 2 runs (47 atoms): 27 s each on 4 vCPUs (AMD EPYC).", "r²SCAN single point, 17 runs (47 atoms, 1 k-point, spin-polarised, charged cell): 19 to 26 s each on 4 vCPUs (AMD EPYC), summing to 6.5 min.", "Together these used 54 vCPU-minutes."]}}